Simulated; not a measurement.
{"material": "amorphous Sr₀.₆Si₀.₄O₁.₄ on 4H-SiC", "family": "amorphous insulators on GaN and silicon carbide", "design": {"channel": "4H-SiC", "host": "Sr", "guest": "Si", "share": 0.4, "nitrogen": 0}, "what": "one periodic stack of amorphous Sr₀.₆Si₀.₄O₁.₄ and 4H-SiC(0001), with two interfaces", "formula": "Sr25C120H24O71Si137", "method": "Quenched from the melt with the learned potential PET-MAD, and partly relaxed in r²SCAN with the channel's inner planes held. The barriers use this stack's line-up, HSE06 edges for the channel, and dielectric-dependent PBE0 edges for the vibrating glass. The channel is two mirrored halves, whose backs are capped with hydrogen and face each other across a gap.", "check_against_measurements": {"summary": "Barriers for holes were compared with 18 photoemission values from three groups, mostly of simple oxides on GaN. A change of insulator within one group's values was 0.63 eV off, against 1.03 eV for predicting no change, but among the metal oxides alone it was hardly better than predicting no change. Barriers for electrons failed the same check (1.6 eV off, no better than no change), and oxynitrides, the interface's own dipole and the other properties are unchecked.", "properties": {"barrier for holes": {"bar": "missed, with an error in a change of 0.63 eV, where 0.5 was allowed and predicting no change gives 1.03", "least_change_taken_as_resolved": "0.65 eV"}}, "failed": {"barrier for electrons": "an error in a change of 1.63 eV, against a bar of 0.50 and 1.60 for predicting no change"}}, "known_limit": "Against 12 measured cases on GaN and SiC, ten of this method's conduction edges were within about 0.8 eV, as often high as low. MgO's was about 3 eV too low, and that of an oxide of Al and Ti 1.5 eV too high. So a change in the barrier for electrons between insulators was no better than predicting none.", "caveats": ["By our own rule, a cell is partly crystallised if its cations' strongest Bragg peak is over half a perfect crystal's. Glassy ones have 0.15 to 0.4 of it, and some lie between.", "The hybrid's gaps of these glasses can miss those of real films by about 2 eV either way. Silica's is 9.9 eV against a measured 8.9 (Afanas'ev and Stesmans, 2000), and MgO's barriers on GaN are 2.3 eV for holes and 0.1 for electrons, against a measured 1.2 and 2.8 (Supardan and colleagues, 2019)."], "quench_ps": 13.8, "partly_crystallised": false, "strongest_bragg_peak_of_the_cations": 0.216, "barriers_ev": {"electrons": 1.293, "holes": 1.934}, "r2scan_gap_at_one_k_point_ev": 1.587, "largest_force_left_ev_angstrom": 0.119, "structure_from_learned_potential": {"lattice_angstrom": [[9.228, 5.328, 0.0], [-9.228, 5.328, 0.0], [0.0, 0.0, 47.906]], "sites_fractional": [["Si", 0.0002, 0.5009, 0.5751], ["Si", 0.1741, 0.8353, 0.5741], ["Si", 0.9999, 0.003, 0.5703], ["Si", 0.1671, 0.3363, 0.5686], ["Si", 0.3298, 0.6637, 0.5749], ["Si", 0.3335, 0.1695, 0.5701], ["Si", 0.4996, 0.5023, 0.5745], ["Si", 0.6649, 0.8351, 0.5757], ["Si", 0.5004, 0.0068, 0.5715], ["Si", 0.6682, 0.3395, 0.5718], ["Si", 0.8367, 0.6725, 0.5736], ["Si", 0.8357, 0.1692, 0.5706], ["C", 0.1664, 0.6661, 0.5602], ["C", 0.3349, 0.0033, 0.5584], ["C", 0.1673, 0.1679, 0.5577], ["C", 0.3352, 0.5027, 0.5592], ["C", 0.498, 0.836, 0.5612], ["C", 0.5011, 0.3369, 0.5589], ["C", 0.6667, 0.6697, 0.5606], ["C", 0.8313, 0.9998, 0.559], ["C", 0.6691, 0.1713, 0.5594], ["C", 0.8346, 0.5035, 0.5602], ["C", 0.005, 0.8378, 0.56], ["C", 0.9995, 0.3358, 0.558], ["Si", 0.1665, 0.6663, 0.5206], ["Si", 0.3333, 0.9998, 0.5193], ["Si", 0.1668, 0.1664, 0.5186], ["Si", 0.3343, 0.5014, 0.5197], ["Si", 0.4992, 0.8333, 0.5206], ["Si", 0.5007, 0.3348, 0.5195], ["Si", 0.6664, 0.6673, 0.5207], ["Si", 0.8323, 0.999, 0.5195], ["Si", 0.6671, 0.1675, 0.5193], ["Si", 0.8336, 0.5008, 0.5202], ["Si", 0.0008, 0.8337, 0.52], ["Si", 0.9998, 0.3345, 0.5191], ["C", 0.1667, 0.5, 0.5065], ["C", 0.3333, 0.8333, 0.5065], ["C", 0.1667, 1.0, 0.5065], ["C", 0.3333, 0.3333, 0.5065], ["C", 0.5, 0.6667, 0.5065], ["C", 0.5, 0.1667, 0.5065], ["C", 0.6667, 0.5, 0.5065], ["C", 0.8333, 0.8333, 0.5065], ["C", 0.6667, 1.0, 0.5065], ["C", 0.8333, 0.3333, 0.5065], ["C", 0.0, 0.6667, 0.5065], ["C", 0.0, 0.1667, 0.5065], ["Si", 0.1667, 0.5, 0.4669], ["Si", 0.3333, 0.8333, 0.4669], ["Si", 0.1667, 1.0, 0.4669], ["Si", 0.3333, 0.3333, 0.4669], ["Si", 0.5, 0.6667, 0.4669], ["Si", 0.5, 0.1667, 0.4669], ["Si", 0.6667, 0.5, 0.4669], ["Si", 0.8333, 0.8333, 0.4669], ["Si", 0.6667, 1.0, 0.4669], ["Si", 0.8333, 0.3333, 0.4669], ["Si", 0.0, 0.6667, 0.4669], ["Si", 0.0, 0.1667, 0.4669], ["C", 0.1667, 0.6667, 0.4538], ["C", 0.3333, 0.0, 0.4538], ["C", 0.1667, 0.1667, 0.4538], ["C", 0.3333, 0.5, 0.4538], ["C", 0.5, 0.8333, 0.4538], ["C", 0.5, 0.3333, 0.4538], ["C", 0.6667, 0.6667, 0.4538], ["C", 0.8333, 0.0, 0.4538], ["C", 0.6667, 0.1667, 0.4538], ["C", 0.8333, 0.5, 0.4538], ["C", 0.0, 0.8333, 0.4538], ["C", 0.0, 0.3333, 0.4538], ["Si", 0.1667, 0.6667, 0.4144], ["Si", 0.3333, 0.0, 0.4144], ["Si", 0.1667, 0.1667, 0.4144], ["Si", 0.3333, 0.5, 0.4144], ["Si", 0.5, 0.8333, 0.4144], ["Si", 0.5, 0.3333, 0.4144], ["Si", 0.6667, 0.6667, 0.4144], ["Si", 0.8333, 0.0, 0.4144], ["Si", 0.6667, 0.1667, 0.4144], ["Si", 0.8333, 0.5, 0.4144], ["Si", 0.0, 0.8333, 0.4144], ["Si", 0.0, 0.3333, 0.4144], ["C", 1.0, 0.5, 0.4013], ["C", 0.1667, 0.8333, 0.4013], ["C", 0.0, 0.0, 0.4013], ["C", 0.1667, 0.3333, 0.4013], ["C", 0.3333, 0.6667, 0.4013], ["C", 0.3333, 0.1667, 0.4013], ["C", 0.5, 0.5, 0.4013], ["C", 0.6667, 0.8333, 0.4013], ["C", 0.5, 1.0, 0.4013], ["C", 0.6667, 0.3333, 0.4013], ["C", 0.8333, 0.6667, 0.4013], ["C", 0.8333, 0.1667, 0.4013], ["Si", 1.0, 0.5, 0.3618], ["Si", 0.1667, 0.8333, 0.3618], ["Si", 0.0, 0.0, 0.3618], ["Si", 0.1667, 0.3333, 0.3618], ["Si", 0.3333, 0.6667, 0.3618], ["Si", 0.3333, 0.1667, 0.3618], ["Si", 0.5, 0.5, 0.3618], ["Si", 0.6667, 0.8333, 0.3618], ["Si", 0.5, 1.0, 0.3618], ["Si", 0.6667, 0.3333, 0.3618], ["Si", 0.8333, 0.6667, 0.3618], ["Si", 0.8333, 0.1667, 0.3618], ["C", 0.1667, 0.6667, 0.3486], ["C", 0.3333, 0.0, 0.3486], ["C", 0.1667, 0.1667, 0.3486], ["C", 0.3333, 0.5, 0.3486], ["C", 0.5, 0.8333, 0.3486], ["C", 0.5, 0.3333, 0.3486], ["C", 0.6667, 0.6667, 0.3486], ["C", 0.8333, 0.0, 0.3486], ["C", 0.6667, 0.1667, 0.3486], ["C", 0.8333, 0.5, 0.3486], ["C", 0.0, 0.8333, 0.3486], ["C", 0.0, 0.3333, 0.3486], ["H", 0.1667, 0.6667, 0.3263], ["H", 0.3333, 0.0, 0.3263], ["H", 0.1667, 0.1667, 0.3263], ["H", 0.3333, 0.5, 0.3263], ["H", 0.5, 0.8333, 0.3263], ["H", 0.5, 0.3333, 0.3263], ["H", 0.6667, 0.6667, 0.3263], ["H", 0.8333, 0.0, 0.3263], ["H", 0.6667, 0.1667, 0.3263], ["H", 0.8333, 0.5, 0.3263], ["H", 0.0, 0.8333, 0.3263], ["H", 0.0, 0.3333, 0.3263], ["Si", 0.999, 0.5143, 0.9974], ["Si", 0.1651, 0.8373, 1.0], ["Si", 0.9993, 0.0045, 0.0007], ["Si", 0.1654, 0.3373, 0.0019], ["Si", 0.3317, 0.6692, 0.0019], ["Si", 0.328, 0.1701, 0.0003], ["Si", 0.4985, 0.5064, 0.0013], ["Si", 0.6613, 0.8334, 0.0007], ["Si", 0.4985, 0.004, 0.0018], ["Si", 0.6663, 0.3344, 0.0006], ["Si", 0.8267, 0.6678, 0.9993], ["Si", 0.8292, 0.1697, 0.0008], ["C", 0.1654, 0.6707, 0.013], ["C", 0.331, 0.0043, 0.0128], ["C", 0.164, 0.1697, 0.0146], ["C", 0.3311, 0.5022, 0.0144], ["C", 0.4978, 0.8367, 0.014], ["C", 0.4987, 0.3366, 0.0119], ["C", 0.6637, 0.6704, 0.0142], ["C", 0.8302, 0.0016, 0.0123], ["C", 0.6652, 0.1696, 0.0147], ["C", 0.8313, 0.5023, 0.0127], ["C", 0.9973, 0.836, 0.0125], ["C", 0.9975, 0.3409, 0.0112], ["Si", 0.1659, 0.6669, 0.0525], ["Si", 0.3325, 0.0006, 0.0526], ["Si", 0.1663, 0.1668, 0.0533], ["Si", 0.3331, 0.5003, 0.0533], ["Si", 0.4998, 0.8338, 0.0531], ["Si", 0.5, 0.334, 0.0524], ["Si", 0.6664, 0.6674, 0.053], ["Si", 0.8326, 0.9998, 0.0525], ["Si", 0.6668, 0.1674, 0.0534], ["Si", 0.8334, 0.5002, 0.0523], ["Si", 0.9995, 0.8337, 0.0523], ["Si", 0.9993, 0.3355, 0.0521], ["C", 0.1667, 0.5, 0.0656], ["C", 0.3333, 0.8333, 0.0656], ["C", 0.1667, 1.0, 0.0656], ["C", 0.3333, 0.3333, 0.0656], ["C", 0.5, 0.6667, 0.0656], ["C", 0.5, 0.1667, 0.0656], ["C", 0.6667, 0.5, 0.0656], ["C", 0.8333, 0.8333, 0.0656], ["C", 0.6667, 1.0, 0.0656], ["C", 0.8333, 0.3333, 0.0656], ["C", 0.0, 0.6667, 0.0656], ["C", 0.0, 0.1667, 0.0656], ["Si", 0.1667, 0.5, 0.1051], ["Si", 0.3333, 0.8333, 0.1051], ["Si", 0.1667, 1.0, 0.1051], ["Si", 0.3333, 0.3333, 0.1051], ["Si", 0.5, 0.6667, 0.1051], ["Si", 0.5, 0.1667, 0.1051], ["Si", 0.6667, 0.5, 0.1051], ["Si", 0.8333, 0.8333, 0.1051], ["Si", 0.6667, 1.0, 0.1051], ["Si", 0.8333, 0.3333, 0.1051], ["Si", 0.0, 0.6667, 0.1051], ["Si", 0.0, 0.1667, 0.1051], ["C", 0.1667, 0.6667, 0.1183], ["C", 0.3333, 0.0, 0.1183], ["C", 0.1667, 0.1667, 0.1183], ["C", 0.3333, 0.5, 0.1183], ["C", 0.5, 0.8333, 0.1183], ["C", 0.5, 0.3333, 0.1183], ["C", 0.6667, 0.6667, 0.1183], ["C", 0.8333, 0.0, 0.1183], ["C", 0.6667, 0.1667, 0.1183], ["C", 0.8333, 0.5, 0.1183], ["C", 0.0, 0.8333, 0.1183], ["C", 0.0, 0.3333, 0.1183], ["Si", 0.1667, 0.6667, 0.1577], ["Si", 0.3333, 0.0, 0.1577], ["Si", 0.1667, 0.1667, 0.1577], ["Si", 0.3333, 0.5, 0.1577], ["Si", 0.5, 0.8333, 0.1577], ["Si", 0.5, 0.3333, 0.1577], ["Si", 0.6667, 0.6667, 0.1577], ["Si", 0.8333, 0.0, 0.1577], ["Si", 0.6667, 0.1667, 0.1577], ["Si", 0.8333, 0.5, 0.1577], ["Si", 0.0, 0.8333, 0.1577], ["Si", 0.0, 0.3333, 0.1577], ["C", 1.0, 0.5, 0.1707], ["C", 0.1667, 0.8333, 0.1707], ["C", 0.0, 0.0, 0.1707], ["C", 0.1667, 0.3333, 0.1707], ["C", 0.3333, 0.6667, 0.1707], ["C", 0.3333, 0.1667, 0.1707], ["C", 0.5, 0.5, 0.1707], ["C", 0.6667, 0.8333, 0.1707], ["C", 0.5, 1.0, 0.1707], ["C", 0.6667, 0.3333, 0.1707], ["C", 0.8333, 0.6667, 0.1707], ["C", 0.8333, 0.1667, 0.1707], ["Si", 1.0, 0.5, 0.2102], ["Si", 0.1667, 0.8333, 0.2102], ["Si", 0.0, 0.0, 0.2102], ["Si", 0.1667, 0.3333, 0.2102], ["Si", 0.3333, 0.6667, 0.2102], ["Si", 0.3333, 0.1667, 0.2102], ["Si", 0.5, 0.5, 0.2102], ["Si", 0.6667, 0.8333, 0.2102], ["Si", 0.5, 1.0, 0.2102], ["Si", 0.6667, 0.3333, 0.2102], ["Si", 0.8333, 0.6667, 0.2102], ["Si", 0.8333, 0.1667, 0.2102], ["C", 0.1667, 0.6667, 0.2234], ["C", 0.3333, 0.0, 0.2234], ["C", 0.1667, 0.1667, 0.2234], ["C", 0.3333, 0.5, 0.2234], ["C", 0.5, 0.8333, 0.2234], ["C", 0.5, 0.3333, 0.2234], ["C", 0.6667, 0.6667, 0.2234], ["C", 0.8333, 0.0, 0.2234], ["C", 0.6667, 0.1667, 0.2234], ["C", 0.8333, 0.5, 0.2234], ["C", 0.0, 0.8333, 0.2234], ["C", 0.0, 0.3333, 0.2234], ["H", 0.1667, 0.6667, 0.2457], ["H", 0.3333, 0.0, 0.2457], ["H", 0.1667, 0.1667, 0.2457], ["H", 0.3333, 0.5, 0.2457], ["H", 0.5, 0.8333, 0.2457], ["H", 0.5, 0.3333, 0.2457], ["H", 0.6667, 0.6667, 0.2457], ["H", 0.8333, 0.0, 0.2457], ["H", 0.6667, 0.1667, 0.2457], ["H", 0.8333, 0.5, 0.2457], ["H", 0.0, 0.8333, 0.2457], ["H", 0.0, 0.3333, 0.2457], ["O", 0.8549, 0.1708, 0.6056], ["O", 0.1984, 0.0053, 0.7818], ["O", 0.2008, 0.8113, 0.8223], ["O", 0.1496, 0.3133, 0.6028], ["O", 0.1788, 0.685, 0.92], ["O", 0.9922, 0.7682, 0.9238], ["Sr", 0.6377, 0.6868, 0.7039], ["Si", 0.9073, 0.7891, 0.897], ["O", 0.6449, 0.3228, 0.6076], ["Sr", 0.2742, 0.1005, 0.7345], ["O", 0.855, 0.7965, 0.6747], ["O", 0.8098, 0.6555, 0.9667], ["Si", 0.8577, 0.535, 0.8633], ["O", 0.2412, 0.1405, 0.6817], ["O", 0.1701, 0.3261, 0.9676], ["O", 0.4856, 0.1886, 0.6516], ["O", 0.5041, 0.6126, 0.7771], ["Si", 0.4903, 0.6699, 0.953], ["O", 0.369, 0.0798, 0.8673], ["Sr", 0.3889, 0.1094, 0.8157], ["Sr", 0.8139, 0.0044, 0.9238], ["O", 0.8632, 0.4923, 0.7905], ["O", 0.4902, 0.4905, 0.6082], ["Si", 0.1626, 0.1795, 0.9533], ["Sr", 0.9345, 0.8175, 0.8138], ["Sr", 0.1591, 0.4573, 0.8342], ["O", 0.3482, 0.6646, 0.9678], ["Sr", 0.0321, 0.8658, 0.6346], ["O", 0.6612, 0.8447, 0.6093], ["O", 0.9798, 0.4936, 0.8588], ["Si", 0.899, 0.3884, 0.7695], ["O", 0.6625, 0.14, 0.921], ["O", 0.8521, 0.2221, 0.6988], ["O", 0.0253, 0.2153, 0.6487], ["O", 0.3494, 0.71, 0.848], ["O", 0.3446, 0.6402, 0.7378], ["O", 0.4688, 0.4141, 0.6747], ["O", 0.2015, 0.5828, 0.6902], ["O", 0.7724, 0.9082, 0.7268], ["Sr", 0.8709, 0.3439, 0.6476], ["Sr", 0.7208, 0.0577, 0.7963], ["Si", 0.4163, 0.2409, 0.6787], ["O", 0.3296, 0.6487, 0.6087], ["O", 0.0078, 0.5526, 0.9632], ["O", 0.2856, 0.4373, 0.8751], ["Sr", 0.1981, 0.4699, 0.9169], ["O", 0.6643, 0.267, 0.8222], ["Si", 0.8843, 0.9992, 0.8592], ["O", 0.7711, 0.8492, 0.8446], ["O", 0.7432, 0.7314, 0.9053], ["O", 0.4962, 0.528, 0.9671], ["O", 0.1447, 0.1978, 0.9215], ["O", 0.9913, 0.4831, 0.6082], ["Si", 0.0041, 0.1781, 0.6164], ["Sr", 0.6352, 0.1767, 0.8716], ["O", 0.3478, 0.3368, 0.7587], ["Sr", 0.5265, 0.6495, 0.8682], ["Si", 0.4361, 0.713, 0.7671], ["O", 0.5447, 0.8808, 0.7634], ["Si", 0.4895, 0.1824, 0.618], ["O", 0.0413, 0.1002, 0.7371], ["Sr", 0.6877, 0.5532, 0.6416], ["O", 0.5856, 0.427, 0.792], ["O", 0.198, 0.8481, 0.6073], ["O", 0.4688, 0.6458, 0.9209], ["O", 0.3039, 0.1739, 0.9661], ["Si", 0.7148, 0.4236, 0.8095], ["O", 0.4794, 0.7996, 0.692], ["Sr", 0.0055, 0.7074, 0.6995], ["O", 0.8753, 0.9519, 0.78], ["Sr", 0.7434, 0.363, 0.7144], ["O", 0.9713, 0.9583, 0.8867], ["O", 0.0036, 0.0315, 0.6056], ["O", 0.0047, 0.3412, 0.7848], ["Sr", 0.6297, 0.029, 0.7217], ["O", 0.9506, 0.81, 0.7422], ["Si", 0.3215, 0.7181, 0.7081], ["O", 0.4925, 0.9531, 0.8196], ["O", 0.8514, 0.6846, 0.607], ["O", 0.1658, 0.8338, 0.966], ["O", 0.9454, 0.7146, 0.8709], ["O", 0.748, 0.2449, 0.7604], ["Sr", 0.0966, 0.3719, 0.7232], ["O", 0.8097, 0.0766, 0.8755], ["Sr", 0.2976, 0.4526, 0.6403], ["Sr", 0.2222, 0.8174, 0.8752], ["O", 0.8311, 0.5059, 0.6753], ["O", 0.0218, 0.0986, 0.8389], ["O", 0.6365, 0.8159, 0.9658], ["O", 0.0153, 0.0362, 0.9665], ["O", 0.2663, 0.8267, 0.72], ["Sr", 0.2278, 0.1941, 0.8744], ["O", 0.5161, 0.0224, 0.9679], ["O", 0.9777, 0.4991, 0.7431], ["O", 0.7706, 0.5465, 0.8348], ["O", 0.8041, 0.1627, 0.9666], ["O", 0.5052, 0.0438, 0.607], ["Sr", 0.9544, 0.0533, 0.6874], ["O", 0.4928, 0.2098, 0.7054], ["O", 0.7375, 0.4435, 0.8866], ["O", 0.6626, 0.3088, 0.9659], ["O", 0.3173, 0.6933, 0.792], ["Si", 0.6564, 0.1594, 0.953], ["Sr", 0.6664, 0.5037, 0.9305], ["Si", 0.0825, 0.7065, 0.9424], ["O", 0.3371, 0.3844, 0.8124], ["Si", 0.347, 0.7985, 0.8205], ["O", 0.3447, 0.1726, 0.6051], ["Sr", 0.4765, 0.8471, 0.6356], ["Si", 0.9075, 0.9371, 0.7471], ["Sr", 0.136, 0.7609, 0.7678], ["Sr", 0.1157, 0.182, 0.7878], ["Si", 0.4382, 0.4377, 0.7846]]}, "structure_after_r2scan": {"lattice_angstrom": [[9.228, 5.328, 0.0], [-9.228, 5.328, 0.0], [0.0, 0.0, 47.906]], "sites_fractional": [["Si", 0.9982, 0.4978, 0.5753], ["Si", 0.1745, 0.8323, 0.5732], ["Si", 0.0008, 0.0006, 0.5691], ["Si", 0.1682, 0.3345, 0.5687], ["Si", 0.3308, 0.6616, 0.5746], ["Si", 0.3343, 0.1666, 0.5699], ["Si", 0.5018, 0.5005, 0.5741], ["Si", 0.6673, 0.8339, 0.5746], ["Si", 0.5003, 0.0018, 0.5707], ["Si", 0.6669, 0.3342, 0.5713], ["Si", 0.8361, 0.6698, 0.5728], ["Si", 0.8376, 0.1669, 0.5706], ["C", 0.1659, 0.6626, 0.5601], ["C", 0.3355, 0.001, 0.5579], ["C", 0.1688, 0.1668, 0.5575], ["C", 0.3361, 0.5004, 0.5592], ["C", 0.4986, 0.8328, 0.5606], ["C", 0.5012, 0.3343, 0.5587], ["C", 0.6673, 0.6678, 0.5601], ["C", 0.8326, 0.9986, 0.5584], ["C", 0.6701, 0.1679, 0.5593], ["C", 0.8334, 0.5002, 0.56], ["C", 0.0051, 0.8351, 0.5594], ["C", 0.0006, 0.3345, 0.5582], ["Si", 0.1662, 0.6653, 0.5206], ["Si", 0.3333, 0.9994, 0.5191], ["Si", 0.1674, 0.1665, 0.5186], ["Si", 0.3343, 0.5009, 0.5198], ["Si", 0.4991, 0.8326, 0.5204], ["Si", 0.5007, 0.3344, 0.5194], ["Si", 0.6664, 0.6668, 0.5205], ["Si", 0.8324, 0.9989, 0.5193], ["Si", 0.6676, 0.167, 0.5194], ["Si", 0.8333, 0.5001, 0.5202], ["Si", 0.0009, 0.8332, 0.5198], ["Si", 1.0, 0.3344, 0.5193], ["C", 0.1667, 0.5, 0.5065], ["C", 0.3333, 0.8333, 0.5065], ["C", 0.1667, 1.0, 0.5065], ["C", 0.3333, 0.3333, 0.5065], ["C", 0.5, 0.6667, 0.5065], ["C", 0.5, 0.1667, 0.5065], ["C", 0.6667, 0.5, 0.5065], ["C", 0.8333, 0.8333, 0.5065], ["C", 0.6667, 1.0, 0.5065], ["C", 0.8333, 0.3333, 0.5065], ["C", 0.0, 0.6667, 0.5065], ["C", 0.0, 0.1667, 0.5065], ["Si", 0.1667, 0.5, 0.4669], ["Si", 0.3333, 0.8333, 0.4669], ["Si", 0.1667, 1.0, 0.4669], ["Si", 0.3333, 0.3333, 0.4669], ["Si", 0.5, 0.6667, 0.4669], ["Si", 0.5, 0.1667, 0.4669], ["Si", 0.6667, 0.5, 0.4669], ["Si", 0.8333, 0.8333, 0.4669], ["Si", 0.6667, 1.0, 0.4669], ["Si", 0.8333, 0.3333, 0.4669], ["Si", 0.0, 0.6667, 0.4669], ["Si", 0.0, 0.1667, 0.4669], ["C", 0.1667, 0.6667, 0.4538], ["C", 0.3333, 0.0, 0.4538], ["C", 0.1667, 0.1667, 0.4538], ["C", 0.3333, 0.5, 0.4538], ["C", 0.5, 0.8333, 0.4538], ["C", 0.5, 0.3333, 0.4538], ["C", 0.6667, 0.6667, 0.4538], ["C", 0.8333, 0.0, 0.4538], ["C", 0.6667, 0.1667, 0.4538], ["C", 0.8333, 0.5, 0.4538], ["C", 0.0, 0.8333, 0.4538], ["C", 0.0, 0.3333, 0.4538], ["Si", 0.1667, 0.6667, 0.4144], ["Si", 0.3333, 0.0, 0.4144], ["Si", 0.1667, 0.1667, 0.4144], ["Si", 0.3333, 0.5, 0.4144], ["Si", 0.5, 0.8333, 0.4144], ["Si", 0.5, 0.3333, 0.4144], ["Si", 0.6667, 0.6667, 0.4144], ["Si", 0.8333, 0.0, 0.4144], ["Si", 0.6667, 0.1667, 0.4144], ["Si", 0.8333, 0.5, 0.4144], ["Si", 0.0, 0.8333, 0.4144], ["Si", 0.0, 0.3333, 0.4144], ["C", 1.0, 0.5, 0.4013], ["C", 0.1667, 0.8333, 0.4013], ["C", 0.0, 0.0, 0.4013], ["C", 0.1667, 0.3333, 0.4013], ["C", 0.3333, 0.6667, 0.4013], ["C", 0.3333, 0.1667, 0.4013], ["C", 0.5, 0.5, 0.4013], ["C", 0.6667, 0.8333, 0.4013], ["C", 0.5, 1.0, 0.4013], ["C", 0.6667, 0.3333, 0.4013], ["C", 0.8333, 0.6667, 0.4013], ["C", 0.8333, 0.1667, 0.4013], ["Si", 1.0, 0.5, 0.3618], ["Si", 0.1667, 0.8333, 0.3618], ["Si", 0.0, 0.0, 0.3618], ["Si", 0.1667, 0.3333, 0.3618], ["Si", 0.3333, 0.6667, 0.3618], ["Si", 0.3333, 0.1667, 0.3618], ["Si", 0.5, 0.5, 0.3618], ["Si", 0.6667, 0.8333, 0.3618], ["Si", 0.5, 1.0, 0.3618], ["Si", 0.6667, 0.3333, 0.3618], ["Si", 0.8333, 0.6667, 0.3618], ["Si", 0.8333, 0.1667, 0.3618], ["C", 0.1667, 0.6667, 0.3486], ["C", 0.3333, 0.0, 0.3486], ["C", 0.1667, 0.1667, 0.3486], ["C", 0.3333, 0.5, 0.3486], ["C", 0.5, 0.8333, 0.3486], ["C", 0.5, 0.3333, 0.3486], ["C", 0.6667, 0.6667, 0.3486], ["C", 0.8333, 0.0, 0.3486], ["C", 0.6667, 0.1667, 0.3486], ["C", 0.8333, 0.5, 0.3486], ["C", 0.0, 0.8333, 0.3486], ["C", 0.0, 0.3333, 0.3486], ["H", 0.1667, 0.6667, 0.3263], ["H", 0.3333, 0.0, 0.3263], ["H", 0.1667, 0.1667, 0.3263], ["H", 0.3333, 0.5, 0.3263], ["H", 0.5, 0.8333, 0.3263], ["H", 0.5, 0.3333, 0.3263], ["H", 0.6667, 0.6667, 0.3263], ["H", 0.8333, 0.0, 0.3263], ["H", 0.6667, 0.1667, 0.3263], ["H", 0.8333, 0.5, 0.3263], ["H", 0.0, 0.8333, 0.3263], ["H", 0.0, 0.3333, 0.3263], ["Si", 0.9995, 0.5076, 0.9977], ["Si", 0.165, 0.8315, 0.999], ["Si", 0.999, 0.9991, 0.001], ["Si", 0.1657, 0.3327, 0.0011], ["Si", 0.3331, 0.6656, 0.0011], ["Si", 0.3284, 0.1655, 0.9997], ["Si", 0.4995, 0.5027, 0.0004], ["Si", 0.6621, 0.8299, 0.0004], ["Si", 0.4991, 0.9999, 0.0012], ["Si", 0.6674, 0.3295, 0.0001], ["Si", 0.8274, 0.6641, 0.9988], ["Si", 0.8307, 0.1651, 0.001], ["C", 0.1665, 0.6667, 0.0127], ["C", 0.331, 0.9998, 0.0121], ["C", 0.1647, 0.1661, 0.0143], ["C", 0.3315, 0.4982, 0.0138], ["C", 0.4983, 0.8335, 0.0137], ["C", 0.4994, 0.3329, 0.0112], ["C", 0.6641, 0.6667, 0.0138], ["C", 0.8308, 0.9975, 0.0126], ["C", 0.6658, 0.1656, 0.0145], ["C", 0.8316, 0.4984, 0.0124], ["C", 0.9985, 0.8318, 0.0123], ["C", 0.9986, 0.3365, 0.0113], ["Si", 0.1662, 0.6664, 0.0523], ["Si", 0.3323, 0.9997, 0.0522], ["Si", 0.1665, 0.1663, 0.0531], ["Si", 0.3331, 0.4996, 0.0529], ["Si", 0.4998, 0.8333, 0.0529], ["Si", 0.5001, 0.3335, 0.0521], ["Si", 0.6663, 0.6667, 0.0527], ["Si", 0.8324, 0.9988, 0.0526], ["Si", 0.6667, 0.1667, 0.0532], ["Si", 0.8332, 0.4995, 0.0521], ["Si", 0.9997, 0.8328, 0.0521], ["Si", 0.9996, 0.3347, 0.052], ["C", 0.1667, 0.5, 0.0656], ["C", 0.3333, 0.8333, 0.0656], ["C", 0.1667, 1.0, 0.0656], ["C", 0.3333, 0.3333, 0.0656], ["C", 0.5, 0.6667, 0.0656], ["C", 0.5, 0.1667, 0.0656], ["C", 0.6667, 0.5, 0.0656], ["C", 0.8333, 0.8333, 0.0656], ["C", 0.6667, 1.0, 0.0656], ["C", 0.8333, 0.3333, 0.0656], ["C", 0.0, 0.6667, 0.0656], ["C", 0.0, 0.1667, 0.0656], ["Si", 0.1667, 0.5, 0.1051], ["Si", 0.3333, 0.8333, 0.1051], ["Si", 0.1667, 1.0, 0.1051], ["Si", 0.3333, 0.3333, 0.1051], ["Si", 0.5, 0.6667, 0.1051], ["Si", 0.5, 0.1667, 0.1051], ["Si", 0.6667, 0.5, 0.1051], ["Si", 0.8333, 0.8333, 0.1051], ["Si", 0.6667, 1.0, 0.1051], ["Si", 0.8333, 0.3333, 0.1051], ["Si", 0.0, 0.6667, 0.1051], ["Si", 0.0, 0.1667, 0.1051], ["C", 0.1667, 0.6667, 0.1183], ["C", 0.3333, 0.0, 0.1183], ["C", 0.1667, 0.1667, 0.1183], ["C", 0.3333, 0.5, 0.1183], ["C", 0.5, 0.8333, 0.1183], ["C", 0.5, 0.3333, 0.1183], ["C", 0.6667, 0.6667, 0.1183], ["C", 0.8333, 0.0, 0.1183], ["C", 0.6667, 0.1667, 0.1183], ["C", 0.8333, 0.5, 0.1183], ["C", 0.0, 0.8333, 0.1183], ["C", 0.0, 0.3333, 0.1183], ["Si", 0.1667, 0.6667, 0.1577], ["Si", 0.3333, 0.0, 0.1577], ["Si", 0.1667, 0.1667, 0.1577], ["Si", 0.3333, 0.5, 0.1577], ["Si", 0.5, 0.8333, 0.1577], ["Si", 0.5, 0.3333, 0.1577], ["Si", 0.6667, 0.6667, 0.1577], ["Si", 0.8333, 0.0, 0.1577], ["Si", 0.6667, 0.1667, 0.1577], ["Si", 0.8333, 0.5, 0.1577], ["Si", 0.0, 0.8333, 0.1577], ["Si", 0.0, 0.3333, 0.1577], ["C", 1.0, 0.5, 0.1707], ["C", 0.1667, 0.8333, 0.1707], ["C", 0.0, 0.0, 0.1707], ["C", 0.1667, 0.3333, 0.1707], ["C", 0.3333, 0.6667, 0.1707], ["C", 0.3333, 0.1667, 0.1707], ["C", 0.5, 0.5, 0.1707], ["C", 0.6667, 0.8333, 0.1707], ["C", 0.5, 1.0, 0.1707], ["C", 0.6667, 0.3333, 0.1707], ["C", 0.8333, 0.6667, 0.1707], ["C", 0.8333, 0.1667, 0.1707], ["Si", 1.0, 0.5, 0.2102], ["Si", 0.1667, 0.8333, 0.2102], ["Si", 0.0, 0.0, 0.2102], ["Si", 0.1667, 0.3333, 0.2102], ["Si", 0.3333, 0.6667, 0.2102], ["Si", 0.3333, 0.1667, 0.2102], ["Si", 0.5, 0.5, 0.2102], ["Si", 0.6667, 0.8333, 0.2102], ["Si", 0.5, 1.0, 0.2102], ["Si", 0.6667, 0.3333, 0.2102], ["Si", 0.8333, 0.6667, 0.2102], ["Si", 0.8333, 0.1667, 0.2102], ["C", 0.1667, 0.6667, 0.2234], ["C", 0.3333, 0.0, 0.2234], ["C", 0.1667, 0.1667, 0.2234], ["C", 0.3333, 0.5, 0.2234], ["C", 0.5, 0.8333, 0.2234], ["C", 0.5, 0.3333, 0.2234], ["C", 0.6667, 0.6667, 0.2234], ["C", 0.8333, 0.0, 0.2234], ["C", 0.6667, 0.1667, 0.2234], ["C", 0.8333, 0.5, 0.2234], ["C", 0.0, 0.8333, 0.2234], ["C", 0.0, 0.3333, 0.2234], ["H", 0.1667, 0.6667, 0.2457], ["H", 0.3333, 0.0, 0.2457], ["H", 0.1667, 0.1667, 0.2457], ["H", 0.3333, 0.5, 0.2457], ["H", 0.5, 0.8333, 0.2457], ["H", 0.5, 0.3333, 0.2457], ["H", 0.6667, 0.6667, 0.2457], ["H", 0.8333, 0.0, 0.2457], ["H", 0.6667, 0.1667, 0.2457], ["H", 0.8333, 0.5, 0.2457], ["H", 0.0, 0.8333, 0.2457], ["H", 0.0, 0.3333, 0.2457], ["O", 0.8612, 0.1672, 0.6057], ["O", 0.1922, 0.9456, 0.7814], ["O", 0.1903, 0.7437, 0.8193], ["O", 0.1517, 0.3113, 0.6032], ["O", 0.1825, 0.6629, 0.92], ["O", 0.9871, 0.7324, 0.9224], ["Sr", 0.6465, 0.6348, 0.702], ["Si", 0.9118, 0.7579, 0.895], ["O", 0.6405, 0.3102, 0.607], ["Sr", 0.278, 0.0472, 0.7335], ["O", 0.8618, 0.7629, 0.6716], ["O", 0.8124, 0.6541, 0.9662], ["Si", 0.8651, 0.4994, 0.8634], ["O", 0.2437, 0.1088, 0.6818], ["O", 0.1673, 0.3156, 0.9667], ["O", 0.4856, 0.1656, 0.6513], ["O", 0.5026, 0.5518, 0.7753], ["Si", 0.494, 0.6671, 0.9522], ["O", 0.3684, 0.0279, 0.8649], ["Sr", 0.3931, 0.0564, 0.8142], ["Sr", 0.8209, 0.9829, 0.9242], ["O", 0.859, 0.4294, 0.7884], ["O", 0.4982, 0.4901, 0.6078], ["Si", 0.1584, 0.1666, 0.9534], ["Sr", 0.9553, 0.7767, 0.8138], ["Sr", 0.152, 0.3889, 0.8362], ["O", 0.3522, 0.6615, 0.9671], ["Sr", 0.0356, 0.8633, 0.6326], ["O", 0.6684, 0.8471, 0.608], ["O", 0.9895, 0.4589, 0.8612], ["Si", 0.9034, 0.3192, 0.7714], ["O", 0.6736, 0.1287, 0.9211], ["O", 0.8498, 0.1769, 0.6972], ["O", 0.0316, 0.1967, 0.649], ["O", 0.3464, 0.651, 0.8448], ["O", 0.351, 0.585, 0.7348], ["O", 0.4675, 0.3876, 0.6737], ["O", 0.2077, 0.5356, 0.6871], ["O", 0.7828, 0.8592, 0.7246], ["Sr", 0.8796, 0.3248, 0.6488], ["Sr", 0.7234, 0.9845, 0.7976], ["Si", 0.4188, 0.2164, 0.6789], ["O", 0.3336, 0.6477, 0.6084], ["O", 0.0079, 0.5381, 0.9632], ["O", 0.306, 0.4022, 0.877], ["Sr", 0.2065, 0.4489, 0.9161], ["O", 0.6658, 0.217, 0.8228], ["Si", 0.897, 0.9756, 0.8586], ["O", 0.7907, 0.8346, 0.8404], ["O", 0.7462, 0.7015, 0.9015], ["O", 0.4985, 0.5235, 0.9657], ["O", 0.1353, 0.174, 0.9213], ["O", 0.9818, 0.4775, 0.6085], ["Si", 0.0094, 0.1712, 0.6164], ["Sr", 0.6378, 0.1425, 0.8722], ["O", 0.3506, 0.2763, 0.759], ["Sr", 0.5331, 0.6174, 0.8676], ["Si", 0.4369, 0.6529, 0.765], ["O", 0.553, 0.8185, 0.7617], ["Si", 0.4876, 0.1676, 0.6178], ["O", 0.048, 0.0515, 0.7356], ["Sr", 0.6964, 0.5265, 0.6396], ["O", 0.5893, 0.3734, 0.7916], ["O", 0.1979, 0.8427, 0.6062], ["O", 0.4778, 0.6507, 0.9197], ["O", 0.3026, 0.1651, 0.9653], ["Si", 0.7194, 0.3722, 0.8093], ["O", 0.4851, 0.7521, 0.6899], ["Sr", 0.0178, 0.6813, 0.6937], ["O", 0.8831, 0.8925, 0.778], ["Sr", 0.7512, 0.3201, 0.7172], ["O", 0.9808, 0.9273, 0.8848], ["O", 0.007, 0.0273, 0.6042], ["O", 0.9959, 0.2725, 0.7909], ["Sr", 0.6409, 0.9777, 0.7222], ["O", 0.9632, 0.7629, 0.7378], ["Si", 0.328, 0.6679, 0.706], ["O", 0.4819, 0.8905, 0.815], ["O", 0.8498, 0.6815, 0.6062], ["O", 0.1655, 0.821, 0.9649], ["O", 0.9502, 0.6816, 0.869], ["O", 0.7563, 0.1763, 0.7605], ["Sr", 0.1101, 0.3225, 0.7196], ["O", 0.8111, 0.04, 0.8755], ["Sr", 0.308, 0.4489, 0.6406], ["Sr", 0.226, 0.766, 0.8728], ["O", 0.8225, 0.4688, 0.6783], ["O", 0.0386, 0.0891, 0.8406], ["O", 0.64, 0.8124, 0.9653], ["O", 0.0124, 0.0246, 0.9665], ["O", 0.2704, 0.7739, 0.718], ["Sr", 0.2411, 0.1557, 0.8764], ["O", 0.518, 0.0163, 0.9672], ["O", 0.9939, 0.4273, 0.7455], ["O", 0.7851, 0.5027, 0.8331], ["O", 0.8083, 0.1539, 0.9667], ["O", 0.5032, 0.0311, 0.606], ["Sr", 0.9546, 0.0157, 0.6858], ["O", 0.4983, 0.1877, 0.7053], ["O", 0.7386, 0.414, 0.8859], ["O", 0.6668, 0.3005, 0.9652], ["O", 0.3128, 0.6336, 0.7883], ["Si", 0.6626, 0.1502, 0.953], ["Sr", 0.6791, 0.4909, 0.9307], ["Si", 0.0869, 0.6872, 0.9423], ["O", 0.3393, 0.3302, 0.8123], ["Si", 0.3385, 0.735, 0.8173], ["O", 0.3463, 0.1658, 0.605], ["Sr", 0.4903, 0.8407, 0.6358], ["Si", 0.917, 0.8862, 0.745], ["Sr", 0.1292, 0.6953, 0.765], ["Sr", 0.1193, 0.1299, 0.7871], ["Si", 0.4399, 0.3805, 0.7846]]}, "definitions": "The barrier for holes is the channel's valence edge less the insulator's, and that for electrons is the insulator's conduction edge less the channel's. By our own rule, the glass's valence edge passes over one filled level for every 20 anions, which in oxides usually puts it 0.2 to 0.7 eV under the highest, and with nitrogen can put it further. Its conduction edge passes over up to as many empty levels that are spread over fewer than ten atoms.", "run_times": ["r²SCAN and HSE06 on the channel's crystal (8 atoms): 8 s on 16 vCPUs (Intel Xeon).", "melt, quench and vibrations of the glass with PET-MAD, 6 runs (108 atoms): 1,565 to 3,192 s each on 4 vCPUs (AMD EPYC).", "r²SCAN relaxation of the glass in the DFT code, 6 runs (108 atoms): 127 to 496 s each on 16 vCPUs (AMD EPYC, Intel Xeon).", "levels of the glass in the DFT code, once with HSE06 and twice with dielectric-dependent PBE0, 6 runs (108 atoms): 203 to 370 s each on 16 vCPUs (AMD EPYC, Intel Xeon).", "melt and quench of the insulator on the channel with PET-MAD, 10 runs (281 atoms): 1,185 to 1,636 s each on 16 vCPUs (AMD EPYC).", "r²SCAN relaxation of the stack in the DFT code, 10 runs (377 atoms): 220 to 976 s each on 16 vCPUs (Intel Xeon)."]}